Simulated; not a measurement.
{"formula": "AlTeI", "space_group": "C2/m", "property": "refractive index and optical absorption", "method": {"name": "r²SCAN+rVV10 by independent particles, moved to HSE06's gap, without excitons, local fields, phonons or spin–orbit coupling", "program": "dft", "known_error": "In our tests on 54 crystals with direct gaps over 1.2 eV, it missed the refractive index measured below the gap by 3% on average, while Abbe numbers were about a quarter too high, and absorption near the edge was often only half the measured."}, "notes": ["Local fields would lower the index and the absorption most for light polarised perpendicular to its chains. If p, d or f levels of Te and I form a band edge, spin–orbit coupling mixes them, which can brighten a weak or forbidden transition, though not one that parity forbids, and can shrink the spread between polarisations.", "The onsets share the error of HSE06's gap. In our tests on 150 semiconductors to which it gave 1 to 4 eV, HSE06 missed the measured gap by 0.3 eV on average, and was up to about 1 eV too narrow in ionic ones.", "The remaining notes are on the crystal's structure and ground state.", "The gap in r²SCAN+rVV10 is typically 20 to 30% too narrow, by our tests.", "With spin–orbit coupling a gap in r²SCAN+rVV10 is usually too narrow, so it needn't be nearer the real one than the gap without."], "caution": "Some of these results are doubtful; see the notes after them.", "structure": {"cell": {"a": 15.745, "b": 4.131, "c": 7.413, "beta": 116.35}, "sites": [["Al", "4i", 0.1798, 0, 0.0552], ["Te", "4i", 0.3686, 0, 0.1987], ["I", "4i", 0.1162, 0, 0.3092]], "relaxed_in": "r²SCAN+rVV10", "starting_structure": "a calculated one from the Open Quantum Materials Database"}, "values": {"refractive_index_at_long_wavelengths": 2.31, "electronic_permittivity": 5.34, "refractive_index_at_589_nm": 2.45, "refractive_index_at_589_nm_by_polarisation": {"at 58° from a": 2.36, "at 31° from c": 2.48, "along b": 2.5}, "birefringence_at_long_wavelengths": 0.108, "birefringence_at_589_nm": 0.133, "abbe_number": null, "onset_of_direct_absorption_at_1_per_μm_eV": 2.78, "onset_above_band_gap_eV": 0.35, "onset_of_direct_absorption_at_10_per_μm_eV": 3.85, "direct_absorption_at_589_nm_per_μm": 0, "efficiency_of_an_ideal_solar_cell_0.5_μm_thick_by_direct_absorption_percent": 5.7}, "ground_state": {"method": "r²SCAN+rVV10", "program": "dft", "energy_above_hull_meV_per_atom": 0, "magnetic_order": "none"}, "notes_on_the_results": {"notes": ["Every transition is moved up by 0.39 eV, which makes the least direct gap 2.43 eV, as in HSE06. That is also its band gap.", "The transition across r²SCAN+rVV10's least direct gap, at Γ, is forbidden or nearly so: its Kane energy 2|p|²/m is under 0.01 eV. The first transition at that point whose mean Kane energy is 1 eV or more lies 1.04 eV higher.", "Direct absorption that is under 1 per μm, but can still matter in a thick piece, begins at the least direct gap of 2.43 eV.", "Some polarisation reaches 1 per μm at 2.73 eV, and at 3.57 eV all of them do, a spread of 0.84 eV. The first polarisation lies along b and the last at 3° from a, 90° apart.", "Up to 9 eV, the mean ε₂, smoothed by 0.1 eV, has a peak of 11 at 6.1 eV.", "The mean index rises by 0.1208 from 656 to 486 nm, for an Abbe number of 12.0, which doesn't count, since the crystal absorbs at or near those wavelengths.", "Sunlight (AM1.5G) offers 7.2 mA/cm² above the band gap of 2.43 eV, of which a film 500 nm thick on a mirror, with no reflection at its front, absorbs 2.9. With only the radiative loss of a perfect absorber with that gap, a film's efficiency would be 5.7%.", "Spin–orbit coupling, which is left out, narrows the least direct gap by 0.29 eV, and may move the onsets by as much. A solar cell's efficiency could be far from this one.", "The remaining notes are on the crystal's structure and ground state.", "The crystal's relaxation moved far from the starting structure."]}, "run_times": {"this_property": ["HSE06 single point with band energies (6 atoms, 48 k-points, bands at 3 k-points): 9 s on 16 vCPUs (AMD EPYC).", "r²SCAN+rVV10 single point with independent-particle optics (6 atoms, 80 k-points, 74 bands, k·p interpolation between the k-points): 19 s on 4 vCPUs (AMD EPYC).", "r²SCAN+rVV10 single point with independent-particle optics (6 atoms, 80 k-points, 1 k-point for the optics, 13 empty bands): 27 s on 4 vCPUs (Intel Xeon).", "Together these used 5.5 vCPU-minutes."]}}